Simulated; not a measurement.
{"formula": "TiS3", "space_group": "P2_1/m", "property": "the gap, split-off energies, and Rashba and valley splittings of an insulator", "method": {"name": "a study of the band edges with spin–orbit coupling, starting from the crystal as relaxed in r²SCAN+rVV10", "program": "dft", "settings": {"functional": "r2SCAN"}, "run_in": "r²SCAN with spin–orbit coupling", "as_run": ["The DFT code calculated the crystal again in r²SCAN with spin–orbit coupling, self-consistently and with no atom moved."], "in_general": "The DFT code finds the band edges self-consistently with spin–orbit coupling, on the ground state's structure. A Rashba or other linear coefficient is half the slope at which the spins' branches part, from where time reversal joins them. In r²SCAN, split-off energies lie typically 5% under the measurements in Carrier and Wei (arXiv:cond-mat/0403409). One giant Rashba splitting matches Sakano's photoemission (arXiv:1205.3005). The gaps are too narrow. The DFT code gives the levels and spins. Our own scripts take their differences and slopes, and take the crystal field out of a split-off energy by Hopfield's model."}, "notes": ["The DFT code calculated the crystal again in r²SCAN with spin–orbit coupling, self-consistently and with no atom moved.", "The crystal has an inversion, which with time reversal keeps every level twofold, so no band's spins are split."], "structure": {"cell": {"a": 4.996, "b": 3.402, "c": 8.818, "beta": 97.44}, "sites": [["Ti", "2e", 0.2155, 0.25, 0.3476], ["S", "2e", 0.0293, 0.25, 0.822], ["S", "2e", 0.6227, 0.25, 0.8254], ["S", "2e", 0.7381, 0.25, 0.4498]], "relaxed_in": "r²SCAN+rVV10", "starting_structure": "a measured one from the Crystallography Open Database"}, "values": {"band_gap_with_spin–orbit_coupling_in_r²SCAN_in_eV": 0.49, "split-off_energy_of_the_valence_edge_in_r²SCAN_in_eV": null, "spin_splitting_at_the_valence_edge_in_r²SCAN_in_meV": 0, "linear_coefficient_of_the_valence_edge's_spin_splitting_in_r²SCAN_in_eV_Å": 0, "share_of_Rashba's_pattern_in_the_valence_edge's_spins_in_r²SCAN_in_%": 0, "share_of_the_valence_edge's_spins_on_one_axis_in_r²SCAN_in_%": null, "overall_share_of_the_valence_edge's_spins_on_one_axis_in_r²SCAN_in_%": null, "split-off_energy_of_the_conduction_edge_in_r²SCAN_in_eV": null, "spin_splitting_at_the_conduction_edge_in_r²SCAN_in_meV": 0, "linear_coefficient_of_the_conduction_edge's_spin_splitting_in_r²SCAN_in_eV_Å": 0, "share_of_Rashba's_pattern_in_the_conduction_edge's_spins_in_r²SCAN_in_%": 0, "share_of_the_conduction_edge's_spins_on_one_axis_in_r²SCAN_in_%": null, "overall_share_of_the_conduction_edge's_spins_on_one_axis_in_r²SCAN_in_%": null, "valley_splitting_of_the_valence_edge_in_r²SCAN_in_meV": 0}, "notes_on_the_results": {"notes": ["Band gap with the coupling: 0.49 eV, indirect, from Γ to the zone-boundary point k = (0, 0, 0.5), against 0.50 eV without it. At the conduction edge's k-point the direct gap is only 20 meV wider. Here k is in the reciprocal axes of the conventional cell.", "Without the coupling, neither edge is a threefold level that lies clear of the other bands, so no split-off energy is given."]}, "run_times": {"this_calculation": ["r²SCAN single point, 2 runs (8 atoms): 7 s (72 k-points) and 28 s (288 k-points) on 4 vCPUs (Intel Xeon).", "r²SCAN single point with band energies (8 atoms, 150 k-points, bands at 244 k-points): 8 s on 16 vCPUs (AMD EPYC).", "r²SCAN single point with band energies, 2 runs (8 atoms, 150 k-points): 9 s (bands at 11 k-points) and 10 s (bands at 22 k-points) on 4 vCPUs.", "r²SCAN+SOC single point with band energies (8 atoms, 120 k-points, with a search for the band edges over many further k-points): 96 s on 16 vCPUs (AMD EPYC).", "Together these used 31 vCPU-minutes."]}}